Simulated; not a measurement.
{"formula": "Hf4TiN4", "space_group": "I4/m", "property": "band gap", "method": {"name": "HSE06, without phonons or spin–orbit coupling", "program": "dft", "known_error": "In our tests HSE06 left no gap in two magnets that are measured to have one of about 1 eV or more."}, "notes": ["The calculation keeps the crystal's symmetry, so it could miss a gap that needs orbitals or charges to order, or atoms to pair."], "caution": "The crystal's structure or ground state is in some doubt; see the notes after the results.", "structure": {"cell": {"a": 7.027, "c": 4.537}, "sites": [["Hf", "8h", 0.1958, 0.3942, 0], ["Ti", "2a", 0, 0, 0], ["N", "8h", 0.0982, 0.7014, 0]], "relaxed_in": "r²SCAN", "starting_structure": "a calculated one from the Alexandria database"}, "values": {"band_gap_eV": 0.0, "sizes_of_the_largest_moments_within_atomic_spheres_μB": {"Ti": 0.47}}, "ground_state": {"method": "r²SCAN", "program": "dft", "energy_above_hull_meV_per_atom": 53, "band_gap_eV": 0.0, "band_gap_with_spin_orbit_eV": 0.0, "magnetic_order": "antiferromagnetic", "kind_of_order_is_decided_in_this_method": false}, "notes_on_the_results": {"notes": ["The remaining notes are on the crystal's structure and ground state.", "The magnetic order is undecided, since the lowest states are too close to rank with confidence. DFT often gives a metal weak moments that the real one lacks, so this one's may not be real."]}, "run_times": {"this_property": ["HSE06 single point with band energies (18 atoms, 64 k-points, bands at 7 k-points, spin-polarised): 12 min on 16 vCPUs (AMD EPYC).", "PBEsol+U single point, 2 runs (18 atoms, 12 k-points, spin-polarised): 8 to 10 s each on 4 vCPUs (AMD EPYC).", "PBEsol+U search for the lowest filling of the orbitals (18 atoms, 12 k-points, spin-polarised, light settings): 77 s on 4 vCPUs (AMD EPYC).", "HSE06 single point (18 atoms, 64 k-points, spin-polarised): 4.3 min on 16 vCPUs (AMD EPYC).", "Together these used 4.5 vCPU-hours."]}}